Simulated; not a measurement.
{"formula": "CsIn3F10", "space_group": "Pmma", "property": "Raman spectrum", "method": {"name": "harmonic modes at Γ, from force constants, Born charges and Raman tensors by perturbation theory in r²SCAN, with Placzek's formula for a powder's areas at 532 nm and 300 K, off resonance", "program": "The DFT code, with our own scripts for the modes, their symmetries and their areas", "known_error": "In our tests on 40 insulators, half of 110 measured Raman lines were met within 1.4%, and nine in ten within 7%; the line of largest area was the one that is measured strongest in 8 of 10 crystals (whose spectra we took from memory), and no efficiency was set against a measured one."}, "notes": ["Strongest means of largest area. Widths aren't calculated, and a narrow line may stand taller.", "Only a few kinds of bond are examined in naming a mode's motion, so it may also stretch others.", "Wavevectors q are in the reciprocal axes of the conventional cell.", "The remaining notes are on the crystal's structure and ground state.", "The gap of a halide in r²SCAN is typically 25 to 35% too narrow, by our tests."], "caution": "Some of these results are doubtful; see the notes after them.", "structure": {"cell": {"a": 8.142, "b": 7.778, "c": 6.822}, "sites": [["Cs", "2e", 0.25, 0, 0.0219], ["In", "2b", 0, 0.5, 0], ["In", "4h", 0, 0.2302, 0.5], ["F", "2d", 0, 0.5, 0.5], ["F", "2f", 0.25, 0.5, 0.075], ["F", "4i", 0.0286, 0, 0.6737], ["F", "4k", 0.25, 0.2207, 0.4334], ["F", "8l", 0.0445, 0.3023, 0.8032]], "relaxed_in": "r²SCAN", "starting_structure": "a calculated one from the Materials Cloud three-dimensional crystals database, as copied in the data set Massive Atomic Diversity"}, "values": {"lines_allowed_by_symmetry": 36, "strongest_line_cm-1": 121, "strongest_line_percent_of_area": 29, "strongest_line_efficiency_1e-9_per_cm_per_sr": 18, "total_efficiency_1e-9_per_cm_per_sr": 60, "lines": [{"frequency_cm-1": 37, "symmetry": "B3g", "area_percent_of_strongest": null, "kinetic_energy_and_motion": "Cs 98%"}, {"frequency_cm-1": 61, "symmetry": "Ag", "area_percent_of_strongest": 6, "kinetic_energy_and_motion": "Cs 85%"}, {"frequency_cm-1": 72, "symmetry": "B3g", "area_percent_of_strongest": "<1", "kinetic_energy_and_motion": "F 95%"}, {"frequency_cm-1": 72, "symmetry": "B1g", "area_percent_of_strongest": 8, "kinetic_energy_and_motion": "In 67%, F 33%"}, {"frequency_cm-1": 81, "symmetry": "B2g", "area_percent_of_strongest": 2, "kinetic_energy_and_motion": "Cs 95%"}, {"frequency_cm-1": 110, "symmetry": "Ag", "area_percent_of_strongest": 8, "kinetic_energy_and_motion": "F 85%"}, {"frequency_cm-1": 111, "symmetry": "B3g", "area_percent_of_strongest": 10, "kinetic_energy_and_motion": "F 53%, In 47%"}, {"frequency_cm-1": 112, "symmetry": "B2g", "area_percent_of_strongest": 16, "kinetic_energy_and_motion": "F 95%"}, {"frequency_cm-1": 121, "symmetry": "Ag", "area_percent_of_strongest": 100, "kinetic_energy_and_motion": "F 99%"}, {"frequency_cm-1": 126, "symmetry": "B1g", "area_percent_of_strongest": "<1", "kinetic_energy_and_motion": "F 54%, In 46%"}, {"frequency_cm-1": 142, "symmetry": "B1g", "area_percent_of_strongest": 3, "kinetic_energy_and_motion": "In 54%, F 46%"}, {"frequency_cm-1": 146, "symmetry": "B3g", "area_percent_of_strongest": 2, "kinetic_energy_and_motion": "F 100%"}, {"frequency_cm-1": 154, "symmetry": "B2g", "area_percent_of_strongest": 7, "kinetic_energy_and_motion": "F 100%"}, {"frequency_cm-1": 156, "symmetry": "Ag", "area_percent_of_strongest": 4, "kinetic_energy_and_motion": "F 88%"}, {"frequency_cm-1": 164, "symmetry": "B3g", "area_percent_of_strongest": 4, "kinetic_energy_and_motion": "F 51%, In 49%"}, {"frequency_cm-1": 184, "symmetry": "B3g", "area_percent_of_strongest": "<1", "kinetic_energy_and_motion": "F 96%"}, {"frequency_cm-1": 195, "symmetry": "Ag", "area_percent_of_strongest": 2, "kinetic_energy_and_motion": "F 99%"}, {"frequency_cm-1": 233, "symmetry": "B2g", "area_percent_of_strongest": "<1", "kinetic_energy_and_motion": "In 94%"}, {"frequency_cm-1": 236, "symmetry": "Ag", "area_percent_of_strongest": 22, "kinetic_energy_and_motion": "F 96%"}, {"frequency_cm-1": 251, "symmetry": "B1g", "area_percent_of_strongest": 2, "kinetic_energy_and_motion": "F 80%, In 20%"}, {"frequency_cm-1": 252, "symmetry": "Ag", "area_percent_of_strongest": 12, "kinetic_energy_and_motion": "In 69%, F 31%"}, {"frequency_cm-1": 257, "symmetry": "B3g", "area_percent_of_strongest": "<1", "kinetic_energy_and_motion": "F 65%, In 35%"}, {"frequency_cm-1": 277, "symmetry": "B3g", "area_percent_of_strongest": "<1", "kinetic_energy_and_motion": "In 58%, F 42%"}, {"frequency_cm-1": 280, "symmetry": "B2g", "area_percent_of_strongest": "<1", "kinetic_energy_and_motion": "F 97%"}, {"frequency_cm-1": 297, "symmetry": "B1g", "area_percent_of_strongest": 1, "kinetic_energy_and_motion": "F 100%; stretches In–F"}, {"frequency_cm-1": 298, "symmetry": "Ag", "area_percent_of_strongest": 42, "kinetic_energy_and_motion": "F 91%"}, {"frequency_cm-1": 299, "symmetry": "B3g", "area_percent_of_strongest": 5, "kinetic_energy_and_motion": "F 99%; stretches In–F"}, {"frequency_cm-1": 397, "symmetry": "B2g", "area_percent_of_strongest": 1, "kinetic_energy_and_motion": "F 100%; stretches In–F"}, {"frequency_cm-1": 449, "symmetry": "B2g", "area_percent_of_strongest": 1, "kinetic_energy_and_motion": "F 98%; stretches In–F"}, {"frequency_cm-1": 458, "symmetry": "Ag", "area_percent_of_strongest": 61, "kinetic_energy_and_motion": "F 97%; stretches In–F"}, {"frequency_cm-1": 459, "symmetry": "B1g", "area_percent_of_strongest": "<1", "kinetic_energy_and_motion": "F 98%; stretches In–F"}, {"frequency_cm-1": 462, "symmetry": "B3g", "area_percent_of_strongest": "<1", "kinetic_energy_and_motion": "F 99%; stretches In–F"}, {"frequency_cm-1": 513, "symmetry": "B1g", "area_percent_of_strongest": "<1", "kinetic_energy_and_motion": "F 90%; stretches In–F"}, {"frequency_cm-1": 532, "symmetry": "Ag", "area_percent_of_strongest": 16, "kinetic_energy_and_motion": "F 99%; stretches In–F"}, {"frequency_cm-1": 541, "symmetry": "B2g", "area_percent_of_strongest": "<1", "kinetic_energy_and_motion": "F 100%; stretches In–F"}, {"frequency_cm-1": 565, "symmetry": "B2g", "area_percent_of_strongest": "<1", "kinetic_energy_and_motion": "F 100%; stretches In–F"}], "optical_modes_by_where_symmetry_allows_them": {"Raman": "10Ag + 7B1g + 9B2g + 10B3g", "infrared": "14B1u + 10B2u + 13B3u", "neither Raman nor infrared": "8Au"}, "mean_electronic_permittivity": 2.33}, "ground_state": {"method": "r²SCAN", "program": "dft", "energy_above_hull_meV_per_atom": 0, "magnetic_order": "none"}, "notes_on_the_results": {"notes": ["Its lines under 50 cm⁻¹ aren't counted among the strongest, in the shares or in the efficiencies. They lie close to the laser's own line, and their areas go nearly as the inverse square of an unsure frequency. As calculated, and in percent of the strongest line above 50 cm⁻¹, the area is 1 at 37 cm⁻¹.", "In the vibration at 121 cm⁻¹, with the largest move of an atom taken as 0.1 Å, the first-order changes of length include −0.01 to +0.02 Å for In–F (2.07 to 2.17 Å long, and changing most at 2.10) and −0.05 to +0.07 Å for Cs–F (2.98 to 3.56 Å long, and changing most at 3.56).", "For the three strongest lines above 50 cm⁻¹, the sites with at least 15% of the kinetic energy are: F5 (67%) and F2 (19%) in the Ag line at 121 cm⁻¹; F3 (94%) in the Ag line at 458 cm⁻¹; F5 (80%) in the Ag line at 298 cm⁻¹. An element's sites are numbered in the structure's order.", "The lowest frequency is too near zero to tell whether the crystal would distort, since for such a vibration a real one under 20 cm⁻¹ can't be told from an imaginary one.", "The polar mode at 10 cm⁻¹ is so soft that a small error in the forces would move it far.", "Its harmonic spectrum, by frozen waves, leaves it unsettled whether any mode is imaginary. The lowest came out at 8i cm⁻¹ at q = (0, 1/2, 0)."]}, "run_times": {"this_property": ["r²SCAN DFPT Γ-point phonons, permittivity and Born charges with their ground state (28 atoms, 24 k-points, further k-points of its own for the field's response): 66 s on 16 vCPUs (AMD EPYC).", "r²SCAN DFPT Raman tensors and χ⁽²⁾ with their ground state (28 atoms, 12 k-points, 36-point k-mesh for the density and further k-points of its own for the field's response): 98 s on 16 vCPUs (Intel Xeon).", "Together these used 44 vCPU-minutes."]}}